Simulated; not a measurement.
{"formula": "AgNiAuF6", "space_group": "P-31c", "property": "altermagnetism and spin splitting", "method": {"name": "r²SCAN+U (U = 2.4 eV on Ni)", "program": "dft", "known_error": "Its classing of a given order agreed with a second analysis for all 137 antiferromagnets in our tests, so it is as sure as the calculated order and structure."}, "notes": ["In the calculated order, spins are parallel out to 3.17 Å, and opposed in all of the Au–Ni pairs at 4.92 Å and in none of the Au–Au pairs at 5.48 Å. The real crystal's pattern can be another.", "The values leave out spin–orbit coupling.", "The remaining notes are on the crystal's structure and ground state.", "r²SCAN+U can choose the wrong magnetic order, or give one to a crystal that really has none."], "caution": "The crystal's structure or ground state is in some doubt; see the notes after the results.", "structure": {"cell": {"a": 5.483, "c": 9.838}, "sites": [["Ag", "2b", 0, 0, 0], ["Ni", "2c", "1/3", "2/3", 0.25], ["Au", "2d", "2/3", "1/3", 0.25], ["F", "12i", 0.0188, 0.3633, 0.1394]], "relaxed_in": "r²SCAN+U (U = 2.4 eV on Ni)", "starting_structure": "a calculated one from the Alexandria database"}, "values": {"is_altermagnet": false, "largest_spin_moment_within_a_sphere_μB": 1.75}, "ground_state": {"method": "r²SCAN+U", "program": "dft", "energy_above_hull_meV_per_atom": 162, "magnetic_order": "antiferromagnetic"}, "notes_on_the_results": {"notes": ["It isn't an altermagnet, since an inversion takes one spin's atoms to the other's, which makes the two spins' bands the same at every k-point. None of the orders that were searched is one.", "The remaining notes are on the crystal's structure and ground state.", "The crystal has moments on Au, which has no U, and in our tests on such compounds the gap in r²SCAN+U was typically a third of HSE06's."]}}